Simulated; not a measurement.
{"formula": "Ba2MgB2S6", "space_group": "C2/m", "property": "refractive index and optical absorption", "method": {"name": "r²SCAN by independent particles, moved to HSE06's gap, without excitons, local fields, phonons or spin–orbit coupling", "program": "dft", "known_error": "In our tests on 54 crystals with direct gaps over 1.2 eV, it missed the refractive index measured below the gap by 3% on average, while Abbe numbers were about a quarter too high, and absorption near the edge was often only half the measured."}, "notes": ["Local fields, which are strong in a molecule or a molecular ion, would lower the index most along its bonds, and can halve the birefringence.", "The onsets share the error of HSE06's gap. In our tests on 150 semiconductors to which it gave 1 to 4 eV, HSE06 missed the measured gap by 0.3 eV on average, and was up to about 1 eV too narrow in ionic ones.", "Coordinates of k are in the reciprocal axes of the conventional cell.", "The remaining notes are on the crystal's structure and ground state.", "The gap in r²SCAN is typically 20 to 30% too narrow, by our tests."], "structure": {"cell": {"a": 11.452, "b": 6.45, "c": 7.671, "beta": 118.28}, "sites": [["Ba", "4i", 0.2078, 0, 0.7048], ["Mg", "2a", 0, 0, 0], ["B", "4i", 0.4462, 0, 0.2342], ["S", "4i", 0.272, 0, 0.1652], ["S", "8j", 0.0383, 0.2572, 0.2775]], "relaxed_in": "r²SCAN", "starting_structure": "a calculated one from the Alexandria database"}, "values": {"refractive_index_at_long_wavelengths": 2.19, "electronic_permittivity": 4.79, "refractive_index_at_589_nm": 2.28, "refractive_index_at_589_nm_by_polarisation": {"at 14° from c": 2.05, "along b": 2.36, "at 15° from a": 2.41}, "birefringence_at_long_wavelengths": 0.305, "birefringence_at_589_nm": 0.366, "abbe_number": 17, "onset_of_direct_absorption_at_1_per_μm_eV": 3.56, "onset_above_band_gap_eV": 0.83, "onset_of_direct_absorption_at_10_per_μm_eV": 4.02, "direct_absorption_at_589_nm_per_μm": 0, "efficiency_of_an_ideal_solar_cell_0.5_μm_thick_by_direct_absorption_percent": 1.8}, "ground_state": {"method": "r²SCAN", "program": "dft", "energy_above_hull_meV_per_atom": 38, "magnetic_order": "none"}, "notes_on_the_results": {"notes": ["Every transition is moved up by 0.57 eV, which makes the least direct gap 2.77 eV, as in HSE06. The band gap in HSE06 is 2.73 eV, and without phonons nothing is absorbed between the two.", "The transition across r²SCAN's least direct gap, at a point near k = (0.13, 0, −0.07), is forbidden or nearly so: its Kane energy 2|p|²/m is under 0.01 eV. The first transition at that point whose mean Kane energy is 1 eV or more lies 2.10 eV higher.", "Direct absorption that is under 1 per μm, but can still matter in a thick piece, begins at the least direct gap of 2.77 eV.", "Some polarisation reaches 1 per μm at 3.22 eV, and at 3.83 eV all of them do, a spread of 0.61 eV. The first polarisation lies along b and the last at 11° from c, 90° apart.", "Up to 10 eV, the mean ε₂, smoothed, has peaks of 4.5 at 4.7 eV, 6.8 at 7.1 eV and 6.7 at 9.3 eV.", "Sunlight (AM1.5G) offers 3.7 mA/cm² above the band gap of 2.73 eV, of which a film 500 nm thick on a mirror, with no reflection at its front, absorbs 0.8. With only the radiative loss of a perfect absorber with that gap, a film's efficiency would be 1.8%."]}, "run_times": {"this_property": ["HSE06 single point with band energies (11 atoms, 36 k-points, bands at 5 k-points): 16 s on 16 vCPUs (AMD EPYC).", "r²SCAN single point with independent-particle optics, 2 runs (11 atoms, 72 k-points): 12 s (1 k-point for the optics, 29 empty bands) and 4.7 min (57 empty bands) on 4 vCPUs (AMD EPYC).", "Together these used 24 vCPU-minutes."]}}